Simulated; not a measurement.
{"formula": "CsH2PO4", "space_group": "P2_1/m", "property": "relaxed structure and ground state", "method": {"name": "SCAN", "program": "VASP 6.6.1", "in_general": "The crystal is relaxed with density functional theory in VASP, a plane-wave PAW code, using SCAN, a meta-GGA functional, with spin. DFT starts from a learned potential's guess (PET-MAD or PET-OMat) where that lies near the starting structure, and from the starting structure too where the guess goes far. A few collinear magnetic orders are tried wherever a moment survives, and the relaxation keeps the starting symmetry unless such an order lowers it. All this is at 0 K, for perfectly ordered crystals, without zero-point energy, spin–orbit coupling, a Hubbard U or long-range dispersion forces. VASP gives the energies, forces and stresses, and our own optimiser moves the atoms and the cell, with the stress corrected for the finite cutoff.", "caveats": ["In the real crystal, the H of each of the shortest hydrogen bonds lies in one of two places at random. Here it lies midway between them."]}, "structure": {"cell": {"a": 4.901, "b": 6.26, "c": 7.904, "beta": 108.82}, "sites": [["Cs", "2e", 0.4713, 0.25, 0.7337], ["H", "2a", 0, 0, 0], ["H", "2e", 0.674, 0.25, 0.3491], ["P", "2e", 0.027, 0.25, 0.2323], ["O", "2e", 0.348, 0.25, 0.3201], ["O", "2e", 0.8904, 0.25, 0.3876], ["O", "4f", 0.0865, 0.5478, 0.8798]], "relaxed_in": "SCAN", "starting_structure": "a calculated one from the Materials Project", "before_relaxation": {"space_group": "P2_1/m", "cell": {"a": 4.949, "b": 6.589, "c": 8.039, "beta": 107.82}, "sites": [["Cs", "2e", 0.4494, 0.25, 0.7318], ["H", "2a", 0, 0, 0], ["H", "2e", 0.6723, 0.25, 0.345], ["P", "2e", 0.0316, 0.25, 0.2298], ["O", "2e", 0.3501, 0.25, 0.318], ["O", "2e", 0.8885, 0.25, 0.3828], ["O", "4f", 0.0796, 0.5555, 0.8802]]}}, "values": {"volume_Å3_per_atom": 14.35, "density_g_per_cm3": 3.33, "formation_energy_eV_per_atom": -1.986, "band_gap_eV": 5.94, "least_direct_gap_eV": 6.05, "magnetic_order": "none"}, "measured": ["Measured at an unlisted temperature, in space group P2_1: a = 4.883 Å, b = 6.372 Å, c = 7.906 Å and β = 107.73° (Itoh et al., Journal of the Physical Society of Japan 52, 2626, 1983; COD 1535907). That crystal had deuterium in place of hydrogen. The relaxed volume is 2.0% smaller. The relaxed crystal is more symmetric than the measured one: its cell's shape differs by strains of up to 1.6%, and its atoms are displaced by up to 0.22 Å."], "notes_on_the_results": {"notes": ["Relaxed CsH₂PO₄: space group P2_1/m, 16 atoms in the primitive cell, 14.35 Å³ per atom, 3.33 g/cm³", "Neighbours: Cs has 13 O at 3.13 to 3.91 Å. H1 has 2 O at 1.20 Å (180° apart). H2 has 1 O at 1.00 Å, and faces 1 O at 1.54 Å (O–H···O 171°). P has 4 O (1 at 1.50, 2 at 1.54 and 1 at 1.58 Å). O1 has 1 P at 1.50 Å and 3 Cs (1 at 3.13 and 2 at 3.32 Å). O2 has 1 H at 1.00 Å, 1 P at 1.58 Å and 4 Cs (1 at 3.25, 2 at 3.57 and 1 at 3.91 Å). O3 has 1 H at 1.20 Å, 1 P at 1.54 Å and 3 Cs (1 at 3.13, 1 at 3.37 and 1 at 3.41 Å). The shortest Cs–P distance is 3.86 Å.", "Formation energy: −1.986 eV per atom, from bcc Cs (space group Im-3m), H₂ molecules, black P (space group Cmce; measured enthalpies start from red P or else from white P, which lies higher) and O₂ molecules.", "Magnetism: no moments survive from a start with parallel spins.", "Band gap (SCAN): 5.94 eV, indirect, from the zone-boundary point k = (0.5, 0, 0) to Γ. The least direct gap is 6.05 eV, at Γ. Here k is in the reciprocal axes of the conventional cell."]}, "run_times": {"this_calculation": ["The learned potential PET-MAD, first guess at the structure, which DFT may not use (16 atoms): 13 s on 4 vCPUs (Intel Xeon).", "VASP, SCAN single point, 2 runs (16 atoms): 2.4 min (24 k-points, spin-polarised, light settings) and 2.6 min (90 k-points) on 4 vCPUs (AMD EPYC).", "The learned potential PET-OMat, finite-difference Hessian to precondition DFT's relaxation (16 atoms): 10 s on 4 vCPUs (Intel Xeon).", "VASP, SCAN relaxation (16 atoms, 24 k-points, 3 steps): 94 s on 16 vCPUs (Intel Xeon).", "VASP, SCAN single point with band energies (16 atoms, 54 k-points, bands at 130 k-points): 4.5 min on 16 vCPUs (AMD EPYC).", "Together these used 2.0 vCPU-hours."]}}